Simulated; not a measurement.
{"formula": "InAsSe3", "space_group": "Cmc2_1", "property": "band gap under pressure", "method": {"name": "r²SCAN+rVV10, from cells of slightly less and more volume with the shape and atoms relaxed, at 0 K", "program": "dft", "known_error": "In our tests of r²SCAN on nine mostly stiff crystals without moments, the gap's dE/d ln V was on average 1.0 eV from the measured one and its dE/dP 7 meV per GPa, though a soft crystal's error per GPa can be many times that."}, "notes": ["Its molecules, chains or layers are only weakly bound to one another, so the modulus, and any slope per GPa, is rough."], "caution": "Some of these results are doubtful; see the notes after them.", "values": {"gap_slope_with_pressure_meV_per_GPa": -43.9, "gap_slope_with_log_volume_eV": 1.39, "least_direct_gap_slope_with_log_volume_eV": 2.26, "hydrostatic_bulk_modulus_GPa": 31.6}, "structure": {"cell": {"a": 3.855, "b": 19.414, "c": 6.598}, "sites": [["In", "4a", 0, 0.162, 0], ["As", "4a", 0, 0.3522, 0.0001], ["Se", "4a", 0, 0.0791, 0.3424], ["Se", "4a", 0, 0.2502, 0.6535], ["Se", "4a", 0, 0.4164, 0.3236]], "relaxed_in": "r²SCAN+rVV10", "starting_structure": "a calculated one from the Alexandria database"}, "ground_state": {"method": "r²SCAN+rVV10", "program": "dft", "energy_above_hull_meV_per_atom": 4, "band_gap_eV": 0.95, "magnetic_order": "none"}, "notes_on_the_results": {"notes": ["With 2% less and more volume (steps of 0.02 in ln V), and the shape and atoms relaxed, the pressure changes by +0.71 and −0.55 GPa, which is a bulk modulus of 31.6 GPa. Each 1% of volume changes a by 0.10%, b by 0.67% and c by 0.23%.", "The r²SCAN+rVV10 gap changes by −29 meV when squeezed and by +26 meV when stretched, so dE/d ln V is 1.39 eV and dE/dP is −43.9 meV per GPa.", "The least direct gap changes by −47 meV when squeezed and by +44 meV when stretched, so its dE/d ln V is 2.26 eV and its dE/dP is −71.4 meV per GPa.", "In this method a strain lowers the structure's energy, so it is mechanically unstable, and these results are for it with its symmetry kept.", "The remaining notes are on the crystal's structure and ground state.", "The crystal's relaxation moved far from the starting structure.", "At its size, the gap in r²SCAN+rVV10 is typically 20 to 40% too narrow, by our tests, and can be under half the real one."]}, "run_times": {"this_property": ["r²SCAN+rVV10 relaxation in a fixed cell, 8 runs (10 atoms, 144 k-points): from 21 s (3 steps) to 45 s (7 steps) on 16 vCPUs (AMD EPYC), summing to 3.8 min.", "r²SCAN+rVV10 single point with band energies, 3 runs (10 atoms, 36 k-points, bands at 67 k-points): 10 to 14 s each on 16 vCPUs (AMD EPYC), summing to 35 s.", "Together these used 69 vCPU-minutes."]}}